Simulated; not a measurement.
{"formula": "CaReN3", "space_group": "C2/c", "property": "spin–orbit splittings at the band edges", "method": {"name": "r²SCAN with spin–orbit coupling", "program": "dft", "known_error": "In our tests on 11 semiconductors with no atom heavier than tellurium, r²SCAN's split-off energies were typically 5% under the measured ones (in Carrier and Wei, arXiv:cond-mat/0403409), while its gaps are usually too narrow, and its spin splittings have had only one test against measurement (Sakano et al., arXiv:1205.3005)."}, "notes": ["The bands, and so the gap, were made self-consistent with spin–orbit coupling, with no atom moved.", "The crystal has an inversion, which with time reversal keeps every level twofold, so no band's spins are split.", "Coordinates of k are in the reciprocal axes of the conventional cell.", "The remaining notes are on the crystal's structure and ground state.", "The gap in r²SCAN is typically 20 to 30% too narrow, by our tests."], "structure": {"cell": {"a": 10.902, "b": 9.774, "c": 6.191, "beta": 110.21}, "sites": [["Ca", "4e", 0, 0.0865, 0.25], ["Ca", "4e", 0, 0.6994, 0.25], ["Re", "8f", 0.2095, 0.4109, 0.2347], ["N", "8f", 0.1193, 0.1087, 0.6608], ["N", "8f", 0.1358, 0.2524, 0.1654], ["N", "8f", 0.1494, 0.4958, 0.4544]], "relaxed_in": "r²SCAN", "starting_structure": "a calculated one from the Materials Project"}, "values": {"r²SCAN_gap_without_the_coupling_eV": 2.24, "r²SCAN_gap_with_the_coupling_eV": 2.19, "valence_top_at": "Γ", "conduction_bottom_at": "zone-boundary point k = (1, 0, 0)", "valence_spin_splitting_meV": 0, "valence_spin_splitting_coefficient_α_eV_Å": 0, "conduction_spin_splitting_meV": 0, "conduction_spin_splitting_coefficient_α_eV_Å": 0}, "ground_state": {"method": "r²SCAN", "program": "dft", "energy_above_hull_meV_per_atom": 0, "magnetic_order": "none"}, "notes_on_the_results": {"notes": ["Without the coupling, neither edge is a threefold level that lies clear of the other bands, so no split-off energy is given."]}, "run_times": {"this_property": ["r²SCAN+SOC single point with band energies (20 atoms, 36 k-points, with a search for the band edges over many further k-points): 19 s on 16 vCPUs (AMD EPYC)."]}}